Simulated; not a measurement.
{"title": "Selective deposition: binding and first reactions of RuO₄ [ruthenium tetroxide] on bare TiN(100)", "notation": "A star marks what is bound to the surface.", "series": [{"series": "Selective deposition: RuO₄ [ruthenium tetroxide] on each surface", "what_changes": "the surface"}, {"series": "Selective deposition: each precursor on bare TiN(100)", "what_changes": "the precursor"}], "method": {"slab": "The slab was cut from the bulk crystal, with 4 atomic layers. The lowest 2 are held at the bulk's places. For this record DFT relaxed all but the 52 held atoms of the slab's 104 (Ti₅₂N₅₂), in a periodic cell of 10.77 by 10.77 Å at 90° (1.16 nm²) that is 25 Å high.", "dft": "Plane-wave PAW DFT, with a cutoff of 540 eV (around which the plane waves fade out), a 3×3 mesh of k-points centred on Γ, Gaussian smearing of 0.2 eV and a dipole correction. Each gas is one molecule in a box, at the same cutoff. Structures were converged on r²SCAN+rVV10's own forces, to 0.03 eV/Å unless a doubt says otherwise, by our optimiser, in which a learned potential only chooses the next point. Each energy is then a single point with a search for lower electronic states, magnetic ones included. The values in optB88-vdW, rev-vdW-DF2 and RPBE are such single points on r²SCAN+rVV10's structures, and not those methods' own minima or saddles. RPBE has no dispersion term, so can put a state that dispersion binds, as it does a large adsorbed molecule, far too high.", "search_for_poses": "Poses of the whole molecule were proposed by the learned potential PET-MAD-S 1.6.0 and another learned potential, from 208 starts and by brief heating. DFT relaxed 6 of the lowest. The bound state is the lowest that stayed whole, of those and of the reactions' own starts, and a lower one may exist.", "search_for_reactions": "The sorts of reaction were chosen by rule, from the molecule's groups and the face's sites. Each was searched with the potential PET-MAD (PET-MAD-S 1.6, learned from r²SCAN without spin), with D3(BJ) added, from many docked starts at a few sites of each kind and from the lowest poses, by climbing from half-made bonds and by driving them. DFT followed the likeliest paths of the likeliest sorts, going by their tops and by how firmly their products are held. A product is its own path's, and a lower one may lie at another site. A saddle has a negative curvature in DFT, and was followed down on both sides. No barrier was searched for between the gas, the bound state and a path's own start. A lower path, or another reaction altogether, may exist.", "warnings": "The optimiser's points go through the program's interface for dynamics, which can warn of a trajectory's energy whenever the search jumps to an unrelated structure. A real change of electronic state at a given structure shows against its single point, and is then listed as a doubt.", "states": "All of these are r²SCAN+rVV10's, unless a key names another method. An atom's number is its place in the cell, and a bonded neighbour is any atom within about 1.3 times the sum of the covalent radii, which at a saddle can be a mere contact. Energies count from the surface before the step, with any arriving gas far away. An imaginary wavenumber is from DFT's curvature along a direction that the optimiser's model gave, so its size is a lower limit. Atoms' moments are Hirshfeld's. Where a molecule has no bound empty level, its LUMO is a state of its box. A d band's centre is taken from 10 eV below the Fermi level to 5 eV above. The dipole is the whole cell's, and is positive where its positive end is on top. Lists of vibrations hold the other atoms still, and so can give a smaller imaginary one. Positions are those of the molecule and the atoms that hold it, with the vacuum along +z."}, "known_errors": ["This method's transition states missed our check against measurements: r²SCAN+rVV10 put 18 of 19, mostly of small molecules on silicon and metals, lower against the gas than experiments do, and was off by 0.38 eV on average (76% of their mean size, or 3.7 decades in a rate at 250 °C), and rev-vdW-DF2 by 0.30 eV (59%). A second check judged r²SCAN+rVV10's mean errors by pass marks that we fixed beforehand. Its measurements are mostly of small molecules, and its desorptions mostly of weakly bound ones, near 200 K. The 55 free-energy barriers to desorption from metals were 22% off, mostly too high, which passes, but is no better than guessing one value for all (rev-vdW-DF2 was 30% off, mostly too low, and misses). Without Au and Ag r²SCAN+rVV10's error is 32%, which would miss. The 31 on bare oxides and graphite were 18% off, which passes (rev-vdW-DF2 was 29% off, and misses). The 20 prefactors of desorption were 1.5 decades off, mostly too high, which only just passes, but is no better than guessing one value for all. The 16 free-energy barriers to a first reaction on metals were 26% off, mostly too low, which misses (rev-vdW-DF2 was 26% off, mostly too low, and misses). The 14 free-energy barriers to a layer's decomposition on metals were 51% off, mostly too high, which misses, and is no better than guessing one value for all (rev-vdW-DF2 was 50% off, and misses). The worst was four times too high, in a perfect layer that left its fragments no free site, and 3 more layers gave no value. The 10 chances that a precursor reacts at a collision were 4.2 decades off, too high in 8, which misses, and is no better than guessing one value for all (rev-vdW-DF2 was 4.0 decades off, too high in 8, and misses). About half of those references are our estimates from the dose that saturates a face, whereas the calculation is for its best site. The 12 chances that H₂ or CH₄ reacts at a collision with a metal were 1.6 decades off, too high in 12, which passes (rev-vdW-DF2 was 1.0 decades off, too high in 10, and passes). The 43 full layers' densities were 27% off, which misses. On metals the outcome was right for 42 of 43 molecules that react on heating, and 18 of 27 that leave whole, which misses. Another 5 of its slowest cases hadn't ended. No rate was checked for a precursor of Mo, Ru or Hf, on a native oxide, or for any precursor on a layer.", "In r²SCAN+rVV10, 39 bound states moved by 0.02 eV on average (1% of the binding), and by 0.2 eV at most. The tops of 34 fastest reactions moved by 0.11 eV (11% of the barrier): four were lower by 0.1 to 0.5 eV, and three were higher, the worst by 0.8 and 1.2 eV. Once a slower reaction's top fell by 0.5 eV, which made it the fastest. Both searches share their potentials and their rules for sites, so they can miss the same path.", "Outside the rates, energies are electronic ones, extrapolated to no smearing, with no zero-point, thermal or entropy terms and no spin–orbit coupling. They hold for this slab and coverage, and the slab's size wasn't varied for this case.", "The face is one ideal slab, without steps, defects or impurities other than any that its description names, and it carries one such molecule in each cell.", "These are calculated steps on ideal slabs, and no forecast of whether or where a film grows, even where the methods agree. A rule that we built on such steps called 22 of 50 published cases of selective deposition rightly (44%), where always saying “no selectivity” gets 25."], "binding": {"value": {"quantity": "adsorption energy, which is negative where it binds. With its sign turned it's the barrier to desorption, if none lies in the way of adsorption", "eV": {"r²SCAN+rVV10": -8.75, "optB88-vdW": -7.72, "rev-vdW-DF2": -7.29, "RPBE": -5.97}, "agreement": "The slab's 3 methods with dispersion agree on the sign, and span 1.46 eV, or 17% of r²SCAN+rVV10's value. RPBE, without dispersion, has the same sign as r²SCAN+rVV10."}, "relaxed_poses_above_the_lowest_in_r²SCAN+rVV10_eV": "0.00, 0.00, 0.00, 0.00, 0.00, 2.59. These are the relaxations' own energies, before any search for a lower magnetic state.", "held_by": "4 bonds between its O and the face's Ti and 1 bond between its Ru and the face's N", "shortest_distances_Å": {"its O to the face's Ti": 1.73, "its Ru to the face's N": 1.98}, "its_most_stretched_bond": "Ru–O, by 22%", "states": {"the surface alone": {"bonded_neighbours_Å": {"Ti90": "N77 2.00, N99 2.12, N100 2.12, N98 2.12, N103 2.12", "Ti91": "N78 2.00, N104 2.12, N103 2.12, N101 2.12, N100 2.12"}, "bader_charges_e": {"Ti90": 1.84, "Ti91": 1.84}, "work_function_eV": 2.79, "d_band_centres_from_the_fermi_level_eV": {"Ti90": 0.6, "Ti91": 0.6}, "dipole_e_Å": -0.14}, "the free molecule": {"bonded_neighbours_Å": {"Ru105": "O109 1.68, O106 1.68, O108 1.68, O107 1.68", "O106": "Ru105 1.68", "O108": "Ru105 1.68"}, "bader_charges_e": {"Ru105": 2.42, "O106": -0.61, "O108": -0.61}, "homo_lumo_gap_eV": {"r²SCAN+rVV10": 3.5}}, "the bound molecule": {"bonded_neighbours_Å": {"Ti90": "O108 1.73, N98 2.09, N103 2.17, N99 2.18, N100 2.21, N77 2.47", "Ti91": "O106 1.73, N104 2.09, N101 2.17, N103 2.18, N100 2.21, N78 2.47", "Ru105": "N100 1.98, O109 2.05, O107 2.05, O106 2.05, O108 2.05", "O106": "Ti91 1.73, Ru105 2.05", "O108": "Ti90 1.73, Ru105 2.05"}, "bader_charges_e": {"Ti90": 2.01, "Ti91": 2.01, "Ru105": 1.27, "O106": -0.98, "O108": -0.98, "sum over the atoms from the gas": -2.63}, "work_function_eV": 4.55, "dipole_e_Å": -1.29}}, "vibrations": {"method": "r²SCAN+rVV10, harmonic, with imaginary wavenumbers written as negative", "moving_atoms": "NO4Ru", "zero_point_energy_less_the_reactants_eV": 0.02, "wavenumbers_per_cm": [750, 699, 683, 683, 683, 468, 462, 432, 432, 410, 410, 269, 269, 242, 222, 181, 56, 56]}, "positions_Å": "N77 5.80 3.32 10.24; N78 7.45 5.80 10.24; Ti87 3.25 4.96 12.70; Ti88 4.96 7.52 12.70; Ti90 5.81 3.25 12.70; Ti91 7.52 5.81 12.70; N98 6.22 1.23 12.36; N99 3.71 2.87 12.32; N100 5.39 5.38 12.32; N101 7.06 7.90 12.32; N103 7.90 3.71 12.32; N104 9.54 6.22 12.36; Ru105 5.38 5.39 14.30; O106 7.39 5.79 14.43; O107 3.38 4.98 14.43; O108 5.79 3.39 14.43; O109 4.98 7.40 14.43"}, "reactions": [{"sort": "scission of its Ru–O bond", "equation": "RuO₄ → RuO₂* + O* + O*, in which further bonds part too", "reacting_bonds": {"where_the_path's_search_began": "with only the ligand brought to a Ti atom bonded to five N", "bonds_to_break": ["Ru105–O107"], "pairs_that_the_search_drew_together": ["O107–Ti79"]}, "outcome": "One saddle was found on the path.", "values": [{"quantity": "barrier, from the bound molecule to the highest saddle", "eV": {"r²SCAN+rVV10": 1.77, "optB88-vdW": 1.65, "rev-vdW-DF2": 1.67, "RPBE": 1.77}, "agreement": "The slab's 3 methods with dispersion span 0.12 eV, or 7% of r²SCAN+rVV10's value."}, {"quantity": "energy of the highest saddle, from the reactants apart", "eV": {"r²SCAN+rVV10": -6.99, "optB88-vdW": -6.07, "rev-vdW-DF2": -5.62, "RPBE": -4.19}, "agreement": "The slab's 3 methods with dispersion agree on the sign, and span 1.37 eV, or 20% of r²SCAN+rVV10's value. RPBE, without dispersion, has the same sign as r²SCAN+rVV10."}, {"quantity": "reaction energy with all the products on the surface, from the reactants apart", "eV": {"r²SCAN+rVV10": -7.85, "optB88-vdW": -6.95, "rev-vdW-DF2": -6.43, "RPBE": -5.39}, "agreement": "The slab's 3 methods with dispersion agree on the sign, and span 1.42 eV, or 18% of r²SCAN+rVV10's value. RPBE, without dispersion, has the same sign as r²SCAN+rVV10."}], "states": [{"state": "the path's start", "is": "a minimum", "energy_eV": -8.75, "lengths_Å": {"O107–Ti79": 1.73}, "bonded_neighbours_Å": {"Ti79": "O107 1.73, N92 2.10, N102 2.17, N104 2.18, N101 2.21, N66 2.47", "Ru105": "N101 1.98, O108 2.05, O107 2.05, O106 2.05, O109 2.05", "O107": "Ti79 1.73, Ru105 2.05"}, "bader_charges_e": {"Ti79": 2.0, "Ru105": 1.27, "O107": -0.98, "sum over the atoms from the gas": -2.63}, "work_function_eV": 4.55, "dipole_e_Å": -1.29, "other_bonds_since_the_reactants": "Ti88–O106, Ti89–O108, Ti91–O109 and N101–Ru105 formed, and N66–Ti79, N75–Ti88, N76–Ti89 and N78–Ti91 parted"}, {"state": "the saddle", "is": "a saddle", "energy_eV": -6.99, "lengths_Å": {"O107–Ti79": 1.88}, "imaginary_wavenumber_per_cm": 162, "bonded_neighbours_Å": {"Ti79": "O107 1.88, N92 2.15, N101 2.15, N104 2.16, N102 2.24, N66 2.24", "Ru105": "O108 1.95, O106 1.98, O109 2.14, N101 2.01", "O107": "Ti79 1.88, Ti80 1.98"}, "bader_charges_e": {"Ti79": 1.93, "Ru105": 1.09, "O107": -1.07, "sum over the atoms from the gas": -2.9}, "work_function_eV": 4.33, "dipole_e_Å": -1.14, "other_bonds_since_the_reactants": "Ti80–O107, Ti88–O106, Ti89–O108, Ti91–O109 and N101–Ru105 formed, and N76–Ti89, N78–Ti91 and Ru105–O109 parted"}, {"state": "the path's end", "is": "a minimum", "energy_eV": -7.85, "lengths_Å": {"O107–Ti79": 3.65}, "bonded_neighbours_Å": {"Ti79": "N92 2.09, N104 2.13, N66 2.15, N102 2.16, N101 2.19", "Ru105": "N101 1.96, O109 1.97, O108 2.02", "O107": "Ti80 1.63"}, "bader_charges_e": {"Ti79": 1.82, "Ru105": 0.69, "O107": -0.92, "sum over the atoms from the gas": -3.13}, "moments_muB": {"cell": 0.2, "Ti79": -0.08, "Ru105": 0.28, "O107": 0.0}, "work_function_eV": 5.05, "dipole_e_Å": -1.61, "other_bonds_since_the_reactants": "Ti80–O107, Ti88–O106, Ti89–O108, Ti91–O109 and N101–Ru105 formed, and N67–Ti80, N75–Ti88, N76–Ti89, N78–Ti91 and Ru105–O106 parted"}], "vibrations_at_its_top": {"method": "r²SCAN+rVV10, harmonic, with imaginary wavenumbers written as negative", "moving_atoms": "NO4RuTi", "zero_point_energy_less_the_reactants_eV": -0.02, "wavenumbers_per_cm": [709, 687, 684, 621, 567, 475, 459, 441, 434, 373, 343, 289, 282, 248, 230, 204, 194, 178, 118, 78, -144]}, "positions_Å": {"the saddle": "N66 9.12 8.29 10.29; Ti79 9.20 8.34 12.53; Ti80 10.64 10.61 12.57; Ti88 4.91 7.43 12.61; Ti89 6.62 10.03 12.65; Ti91 7.52 5.78 12.74; N92 11.31 8.62 12.21; N101 7.11 7.87 12.33; N102 8.59 10.46 12.17; N104 9.59 6.22 12.34; Ru105 7.17 8.26 14.30; O106 5.31 7.56 14.33; O107 9.84 9.42 13.93; O108 6.71 10.14 14.44; O109 7.59 6.16 14.41", "the path's end": "N66 9.11 8.29 10.27; Ti79 9.15 8.28 12.43; Ti80 10.78 10.79 12.85; Ti88 4.85 7.43 12.83; Ti89 6.64 9.98 12.70; Ti91 7.48 5.80 12.68; N92 11.20 8.68 12.35; N101 7.00 7.88 12.29; N102 8.71 10.39 12.30; N104 9.58 6.20 12.28; Ru105 7.48 7.86 14.19; O106 4.77 7.40 14.46; O107 10.79 10.81 14.47; O108 6.87 9.77 14.41; O109 7.75 5.91 14.43"}}], "rates": {"about": "Rates are by transition-state theory, from each named method's energies on r²SCAN+rVV10's structures, with a value for each temperature. The spread is the range of the methods' logarithms. rev-vdW-DF2 and optB88-vdW are close kin, so their agreement shows little. Gases are ideal, with their translation, rigid rotation, symmetry number and spin. Calculated vibrations are r²SCAN+rVV10's harmonic ones, of the whole molecule and of the surface's light atoms that it engages. A small imaginary one counts as real, and any under 50 cm⁻¹ is raised to that. Every site is taken to cover 0.2 nm², to match the calculated one, to ignore its neighbours and to trap each molecule that strikes it while it's empty. Desorption follows from that by detailed balance. “At once” marks a constant over kT/h, about 10¹³ s⁻¹, where this theory fails and no spread is given. A reaction's rate is how fast an unreacted site is converted for good, if that were its only reaction. A product can fall back until its by-product leaves, or until a further step uses it up, which is assumed to take a second. Only the time that a site spends unreacted is counted, so a rate can exceed that step's. The rate includes the wait for a molecule, so it can't exceed the collisions, and methods that all reach that limit may still differ on the barrier. Tunnelling, other conformers and a weakly bound molecule's free gliding are left out, so the spread isn't the whole error. These are single steps on an ideal face, and not rates of growth.", "celsius": [150, 250, 350, 450], "gas_pressure_Pa": 10, "log10_collisions_with_a_site_per_second": [4.3, 4.3, 4.2, 4.2], "the_whole_molecule": {"vibrations": "calculated", "entropy_of_adsorption_J_per_mol_K_at_250_C_and_1_bar": -180, "desorption": {"log10_prefactor_per_second_at_250_C": 17.5, "arrhenius_activation_energy_eV_at_250_C": {"r²SCAN+rVV10": 8.67, "rev-vdW-DF2": 7.2, "optB88-vdW": 7.64}, "log10_rate_constant_per_second": {"r²SCAN+rVV10": [-85.8, -66.1, -52.7, -43.0], "rev-vdW-DF2": [-68.4, -51.9, -40.8, -32.8], "optB88-vdW": [-73.5, -56.1, -44.3, -35.8], "spread": [17.4, 14.2, 11.9, 10.2]}}, "log10_share_of_sites_taken_if_it_did_not_react": {"r²SCAN+rVV10": [0.0, 0.0, 0.0, 0.0], "rev-vdW-DF2": [0.0, 0.0, 0.0, 0.0], "optB88-vdW": [0.0, 0.0, 0.0, 0.0], "spread": [0.0, 0.0, 0.0, 0.0]}}, "reactions": [{"equation": "RuO₄ → RuO₂* + O* + O*, in which further bonds part too", "note": "By r²SCAN+rVV10 at 150 °C its product mostly falls back, so its rate rests on the assumed further step, and would be higher if that is quicker.", "vibrations": "calculated", "over_its_transition_state_from_the_bound_molecule": {"log10_prefactor_per_second_at_250_C": 12.9, "arrhenius_activation_energy_eV_at_250_C": {"r²SCAN+rVV10": 1.75, "rev-vdW-DF2": 1.66, "optB88-vdW": 1.64}, "log10_rate_constant_per_second": {"r²SCAN+rVV10": [-8.0, -4.0, -1.3, 0.6], "rev-vdW-DF2": [-6.9, -3.1, -0.6, 1.3], "optB88-vdW": [-6.7, -3.0, -0.4, 1.4], "spread": [1.3, 1.0, 0.9, 0.8]}}, "log10_reverse_rate_constant_per_second": {"r²SCAN+rVV10": [2.1, 4.0, 5.3, 6.3], "rev-vdW-DF2": [2.7, 4.5, 5.8, 6.7], "optB88-vdW": [1.9, 3.9, 5.2, 6.2], "spread": [0.8, 0.6, 0.6, 0.5]}, "log10_rate_of_first_reaching_its_product_per_site_per_second": {"r²SCAN+rVV10": [-8.0, -4.0, -1.3, 0.6], "rev-vdW-DF2": [-6.9, -3.1, -0.6, 1.3], "optB88-vdW": [-6.7, -3.0, -0.4, 1.4], "spread": [1.3, 1.0, 0.9, 0.8]}, "log10_rate_per_site_per_second": {"r²SCAN+rVV10": [-10.1, -8.1, -6.7, -5.7], "rev-vdW-DF2": [-9.6, -7.7, -6.3, -5.4], "optB88-vdW": [-8.6, -6.8, -5.6, -4.8], "spread": [1.5, 1.3, 1.1, 0.9]}}]}, "run_times": ["placing of the adsorbate's starts, by geometry alone: 2 s on 4 vCPUs (AMD EPYC).", "relaxations with a learned potential, and not DFT, 2 runs (109 atoms): 1 to 28 s each on one shared H100.", "anneals by molecular dynamics, and relaxations with a learned potential, and not DFT, 2 runs (109 atoms): 47 to 55 s each on one shared H100.", "search for poses with the learned potential PET-MAD-S 1.6.0 and D3 (109 atoms): 1,023 s on 16 vCPUs (AMD EPYC).", "r²SCAN+rVV10 relaxation, with the learned potential PET-MAD choosing the steps, 7 runs (104 to 109 atoms): 124 to 795 s each on 16 vCPUs (AMD EPYC).", "r²SCAN+rVV10 single point, with a search for lower electronic states, 5 runs (104 to 109 atoms): 737 to 1,200 s each on 16 vCPUs (AMD EPYC).", "r²SCAN+rVV10 relaxation of a molecule in the DFT code, with the learned potential PET-MAD choosing the steps (5 atoms): 27 s on 8 vCPUs (AMD EPYC).", "r²SCAN+rVV10 single point of a molecule in the DFT code, with a search for lower electronic states (5 atoms): 35 s on 8 vCPUs (AMD EPYC).", "search for the step's paths with the learned potential PET-MAD and D3(BJ) (109 atoms): 2,377 s on 16 vCPUs (AMD EPYC).", "r²SCAN+rVV10 search for saddles and their ends in the DFT code, with the learned potential PET-MAD choosing the steps (109 atoms): 2,927 s on 16 vCPUs (AMD EPYC).", "rev-vdW-DF2 single point of a molecule in the DFT code, with a search for lower electronic states (5 atoms): 14 s on 8 vCPUs (AMD EPYC).", "optB88-vdW single point of a molecule in the DFT code, with a search for lower electronic states (5 atoms): 13 s on 8 vCPUs (AMD EPYC).", "RPBE single point of a molecule in the DFT code, with a search for lower electronic states (5 atoms): 11 s on 8 vCPUs (AMD EPYC).", "rev-vdW-DF2 single point, with a search for lower electronic states, 2 runs (104 to 109 atoms): 326 to 348 s each on 16 vCPUs (AMD EPYC).", "optB88-vdW single point, with a search for lower electronic states, 2 runs (104 to 109 atoms): 325 to 336 s each on 16 vCPUs (AMD EPYC).", "RPBE single point, with a search for lower electronic states, 2 runs (104 to 109 atoms): 384 to 760 s each on 16 vCPUs (AMD EPYC, Intel Xeon).", "rev-vdW-DF2 single points on 3 structures in the DFT code, with a search for lower electronic states (109 atoms): 918 s on 32 vCPUs (AMD EPYC).", "optB88-vdW single points on 3 structures in the DFT code, with a search for lower electronic states (109 atoms): 657 s on 32 vCPUs (AMD EPYC).", "RPBE single points on 3 structures in the DFT code, with a search for lower electronic states (109 atoms): 748 s on 32 vCPUs (AMD EPYC).", "r²SCAN+rVV10 force constants by finite differences in the DFT code, 6 runs (104 to 109 atoms): 284 to 1,735 s each on 16 vCPUs (AMD EPYC).", "r²SCAN+rVV10 force constants by finite differences in the DFT code (5 atoms): 96 s on 8 vCPUs (AMD EPYC)."]}